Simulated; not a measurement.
{"formula": "WAl", "space_group": "P4/nmm", "property": "electric field gradients and quadrupole couplings", "method": {"name": "r²SCAN", "program": "dft", "known_error": "In our tests on 74 crystals, 83 quadrupole couplings of various elements lay typically 10% from the measured ones, and within 25% four times in five, though small ones can be far off."}, "notes": ["The gradients are for atoms at rest. Vzz is the tensor's principal value of largest size. A coupling is the size of eQVzz/h, for the isotope's tabulated quadrupole moment Q (Stone, IAEA, INDC(NDS)-0833, 2021).", "Spin–orbit coupling is left out, which can move the gradients at and beside W. In our tests it moved some heavy elements' by next to nothing, and Bi's in Bi₂Se₃ by over half.", "We haven't compared a gradient at W with measurement, so the known error doesn't cover it."], "caution": "Some of these results are doubtful; see the notes after them.", "structure": {"origin_choice": 2, "cell": {"a": 3.245, "c": 5.826}, "sites": [["W", "2c", 0.25, 0.25, 0.1173], ["Al", "2c", 0.25, 0.25, 0.6241]], "relaxed_in": "r²SCAN", "starting_structure": "a calculated one, made by putting other elements into a structure from the Materials Project or the Crystallography Open Database and relaxing it with the learned potential PET-OMat"}, "values": {"sites": {"W": {"Vzz_1e21_V_per_m2": 0.61, "asymmetry": 0.0}, "Al": {"Vzz_1e21_V_per_m2": -1.89, "asymmetry": 0.0, "Vzz_axis": "along c (towards a neighbouring W)", "isotope": "27Al", "quadrupole_coupling_size_MHz": 6.69, "highest_NQR_line_MHz": 2.01}}}, "ground_state": {"method": "r²SCAN", "program": "dft", "energy_above_hull_meV_per_atom": 27, "magnetic_order": "none"}, "notes_on_the_results": {"notes": ["By Löwdin's projections, Al's p orbital along the axis of Vzz holds 0.87 electrons, and the two across it 0.73 each on average. These counts move charge from anions to cations, so they compare only between sites with like neighbours, and to about 0.03 electron. In our tests an imbalance of under 0.2 electron followed the gradient poorly.", "At W, a coarser mesh of k-points may change the gradient by up to a quarter, or by 0.04 × 10²¹ V/m² where it is small."]}, "run_times": {"this_property": ["r²SCAN single point with electric field gradients (4 atoms, 16,128 k-points): 9 s on 16 vCPUs (AMD EPYC).", "r²SCAN single point with electric field gradients (4 atoms, 6,300 k-points): 15 s on 4 vCPUs (AMD EPYC).", "r²SCAN single point (4 atoms, 3,200 k-points): 10 s on 4 vCPUs (AMD EPYC).", "Together these used 4.1 vCPU-minutes."]}}